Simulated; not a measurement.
{"formula": "SrMgGa2Al", "space_group": "I-4m2", "property": "relaxed structure and formation energy", "method": {"name": "r²SCAN", "program": "dft", "known_error": "On alloys and other crystals with few anions or none in our tests, it missed measured formation enthalpies by 0.05 eV per atom and volumes by 1.5% on average. Its competing phases and elements may have used one too. Put on one zero, their energies agreed within 0.13 meV per atom in nine of ten, but about one magnetic run in fifty ended in another state."}, "notes": ["A learned potential took the relaxation's first steps, and DFT finished it. No distortion of lower symmetry was looked for, except any that an order of spins or orbitals brings, so the crystal may be unstable against one.", "The hull is built from a list of measured and predicted phases of these elements, in the same method. Most of those were relaxed by a learned potential and then loosely by DFT, which in a few left the potential's cell as it was.", "The states at the Fermi level are averaged over about 0.1 eV.", "Our list of phases has no other structure of this formula, so none was compared."], "values": {"formation_energy_eV_per_atom": -0.439, "energy_above_hull_meV_per_atom": 0, "cohesive_energy_eV_per_atom": 2.99, "band_gap_eV": 0.0, "states_at_fermi_level_per_eV_per_atom": 0.24, "unenhanced_sommerfeld_coefficient_mJ_per_K2_per_mol_of_atoms": 0.56, "density_g_per_cm3": 4.16, "volume_Å3_per_atom": 22.21, "magnetic_order": "none", "dimensions_of_bonding": 3, "is_polar": false, "nearest_neighbours_Å": {"Ga–Ga": 2.55, "Ga–Al": 2.72, "Mg–Ga": 2.72, "Sr–Ga": 3.36}, "neighbours": {"Sr": "8 Ga at 3.36 Å, 4 Mg at 3.62 Å and 4 Al at 3.62 Å", "Mg": "4 Ga at 2.72 Å, 4 Al at 3.11 Å and 4 Sr at 3.62 Å [distorted cuboctahedron]", "Ga": "1 Ga at 2.55 Å, 2 Mg at 2.72 Å, 2 Al at 2.72 Å and 4 Sr at 3.36 Å", "Al": "4 Ga at 2.72 Å, 4 Mg at 3.11 Å and 4 Sr at 3.62 Å [distorted cuboctahedron]"}, "lowest_mixture_of_other_formulas": [{"formula": "SrGa2Al2", "space_group": "I4/mmm", "share_of_atoms": 0.5, "formation_energy_eV_per_atom": -0.433, "structure_is_from": "the Materials Project"}, {"formula": "SrMg2Ga2", "space_group": "I4/mmm", "share_of_atoms": 0.5, "formation_energy_eV_per_atom": -0.39, "structure_is_from": "OQMD"}], "energy_above_that_mixture_meV_per_atom": -27}, "structure": {"cell": {"a": 4.399, "c": 11.476}, "sites": [["Sr", "2a", 0, 0, 0], ["Mg", "2c", 0, 0.5, 0.25], ["Ga", "4e", 0, 0, 0.389], ["Al", "2d", 0, 0.5, 0.75]], "relaxed_in": "r²SCAN", "before_relaxation": {"source": "a calculated one from the Alexandria database", "space_group": "I-4m2", "cell": {"a": 4.426, "c": 11.542}, "sites": [["Sr", "2a", 0, 0, 0], ["Mg", "2c", 0, 0.5, 0.25], ["Ga", "4e", 0, 0, 0.3889], ["Al", "2d", 0, 0.5, 0.75]]}}, "notes_on_the_results": {"notes": ["The formation energy is relative to fcc Sr (ferromagnetic in r²SCAN, unlike the real metal; the moments lower it by about 8 meV per atom), hcp Mg, α-Ga and fcc Al.", "The relaxed crystal is itself among the listed phases, one from OQMD.", "No moments survive from a start with parallel spins."]}, "run_times": {"relaxation_and_ground_state": ["The learned potential PET-MAD, first guess at the structure, which DFT may not use (5 atoms): 14 s on 4 vCPUs (AMD EPYC).", "r²SCAN single point, 4 runs (5 atoms): from 8 s (288 k-points, light settings) to 11 s (288 k-points, spin-polarised, light settings) on 4 vCPUs (AMD EPYC), summing to 40 s.", "r²SCAN relaxation (5 atoms, 400 k-points, 5 steps): 17 s on 4 vCPUs (AMD EPYC).", "r²SCAN single point with band energies (5 atoms, 400 k-points, bands at 184 k-points): 17 s on 4 vCPUs (AMD EPYC).", "Together these used 5.9 vCPU-minutes."]}}